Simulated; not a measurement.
{"formula": "KLaSi(CN2)4", "space_group": "P2_12_12", "property": "lattice thermal conductivity", "of": {"temperature_K": 600}, "method": {"name": "the phonons' Boltzmann equation with three-phonon, four-phonon and isotope scattering, and wave-like tunnelling between branches, on forces from r²SCAN", "program": "The DFT code, phono3py 4.13 and FourPhonon 1.3, with our own scripts for the force constants", "known_error": "In our tests near 300 K, some in PBEsol, crystals that were too anharmonic for this method or had imaginary modes came out at 0.3 to 4 times the measured value."}, "notes": ["The crystal is taken as perfectly ordered, and any mixing of its elements on one kind of site, as in a solid solution, would usually lower the conductivity, and greatly if their masses differ widely.", "An element's sites are numbered in the order in which the structure lists them.", "Wavevectors q are in the reciprocal axes of the conventional cell.", "The remaining notes are on the crystal's structure and ground state.", "The gap in r²SCAN is typically 20 to 30% too narrow, by our tests."], "caution": "Some of these results are doubtful; see the notes after them.", "values": {"conductivity_W_per_m_K": null}, "structure": {"cell": {"a": 7.581, "b": 9.511, "c": 6.901}, "sites": [["K", "2a", 0, 0, 0.0812], ["La", "2b", 0, 0.5, 0.7409], ["Si", "2b", 0, 0.5, 0.2473], ["C", "4c", 0.1709, 0.2707, 0.3643], ["C", "4c", 0.2141, 0.7, 0.1258], ["N", "4c", 0.0999, 0.3873, 0.4059], ["N", "4c", 0.1365, 0.5858, 0.0873], ["N", "4c", 0.2106, 0.3073, 0.8462], ["N", "4c", 0.2364, 0.1604, 0.3291]], "relaxed_in": "r²SCAN", "starting_structure": "a calculated one from the Materials Project"}, "ground_state": {"method": "r²SCAN", "program": "dft", "energy_above_hull_meV_per_atom": 27, "magnetic_order": "none"}, "notes_on_the_results": {"notes": ["The conductivity isn't settled, since the calculation gives its phonons a mean width of 30.3% of their frequencies, counting none as over 100%, which is too wide for the method, whose limit is 8%. That width may be the method's error, since the crystal has stiff bonds, with phonons up to 2283 cm⁻¹, and where such bonds swing, as in a molecular ion, this method can overstate four-phonon scattering. Without four-phonon scattering, whose calculated rates are unsure once they are so high, the mean width would be 4.8%. The fitted force constants give no imaginary phonon.", "The solution itself came to 0.72 W/(m K), as a mean over directions. That and the figures below may be far off, and count as no values. In our tests, crystals that were too anharmonic mostly came out at 0.4 to 0.9 times their measured conductivities, but CuI at 4 times. The force constants were fitted to the forces in 70 randomly displaced supercells, with Born charges found by perturbation theory with r²SCAN.", "By direction, the solution came to 0.55 W/(m K) along a, 1.10 along b and 0.50 along c.", "The heat capacity is 2.03 MJ/(m³ K). In displacements as large as classical thermal motion's, the cubic forces are 22% of the harmonic ones. The strongest bonds set that figure, which says little of a loosely held atom. Over all the modes, most of which carry little heat, the phonons' widths are on average 30.3% of their frequencies, and would be 4.8% without four-phonon scattering. Four-phonon collisions make 64% of the scattering of those that carry the heat.", "Half of the heat is carried by phonons below 40 cm⁻¹, and nine tenths below 329, in a spectrum that reaches 2283 and whose widest gap runs from 1368 to 2139. Half is carried by free paths of over 1.9 nm, in modes that hold 0.47% of the heat capacity. Half is carried by phonons that are faster than 2.2 km/s, and half by those that live longer than 0.72 ps. These medians follow whichever modes still carry the heat, so more scattering can raise them. Those figures are of the mean over directions. In the worst one, half of the heat is carried by modes that hold 0.08% of the heat capacity, and the carriers' velocities have a median component that way of 2.5 km/s, and their lifetimes a median of 2.2 ps. In the best, those are 0.51%, 1.7 km/s and 0.44 ps.", "By frequency, in steps of 50 cm⁻¹ from zero, the shares of the heat are 61, 13, 5, 2, 4, 0, 7 and 2%, with 5% above 400. By branch, counted from the lowest at each wavevector, the first 6 carry 22, 24, 19, 1, 1 and 3%, and the other 84 together 30%.", "These are the 8 modes with the largest shares of the heat on this mesh of 175 wavevectors, each with its number of equivalent wavevectors, its frequency, speed and lifetime, and their joint share: branch 3 at q = (0, 0, 1/7), ×2, 37 cm⁻¹, 5.0 km/s, 4.0 ps, 11.9%; branch 2 at q = (0, 0, 1/7), ×2, 18 cm⁻¹, 2.5 km/s, 10 ps, 7.4%; branch 1 at q = (0, 1/5, 0), ×2, 19 cm⁻¹, 2.6 km/s, 5.0 ps, 4.2%; branch 1 at q = (0, 0, 1/7), ×2, 15 cm⁻¹, 2.2 km/s, 6.7 ps, 3.8%; branch 2 at q = (1/5, 1/5, 1/7), ×8, 41 cm⁻¹, 2.9 km/s, 1.0 ps, 3.6%; branch 2 at q = (0, 1/5, 1/7), ×4, 35 cm⁻¹, 3.3 km/s, 1.2 ps, 2.9%; branch 2 at q = (1/5, 0, 1/7), ×4, 33 cm⁻¹, 2.5 km/s, 1.3 ps, 2.1%; branch 1 at q = (1/5, 0, 0), ×2, 19 cm⁻¹, 2.1 km/s, 2.9 ps, 2.0%. The modes nearest Γ also stand for the longer waves that the mesh misses, so their shares, and those of the lowest frequencies, depend on the mesh. The four-phonon rates are sampled at random, so the lifetime and share of a mode that is scattered mostly that way can be far off.", "It would be 54% higher without four-phonon scattering, the same with one isotope of each element, and the same by relaxation times. Tunnelling between modes gives 82% of it, or 0.59 W/(m K), which is left out of the shares of the heat above. Our own correction for the longest sound waves, which phono3py's mesh samples poorly, gives 3% of the conductivity. In grains of 100 nm, whose walls scatter every phonon, it is 0.71 W/(m K), or 99% as much. That includes 0.59 W/(m K) of tunnelling, which was calculated again with the walls' scattering added to the modes' widths. Of the heat in those grains, tunnelling aside, half is carried below 41 cm⁻¹ and nine tenths below 335, and the lowest three branches carry 62%. With tunnelling, the conductivity within such a grain is 0.55 W/(m K) along a, 1.10 along b and 0.48 along c. Tunnelling isn't calculated again for the mean values without four-phonon scattering and with one isotope of each element, but is held at 0.59 W/(m K).", "By the fitted force constants, the lowest optical mode at Γ is 61 cm⁻¹, with 57% of its kinetic energy on K and 30% on N (17% on N3); and the lowest mode of the waves that double the cell, at q = (1/2, 0, 0), is 38 cm⁻¹, with 37% of its kinetic energy on N (17% on N3 and 11% on N4), 34% on K, 13% on La and 12% on C. Under 40 cm⁻¹ the fit can be off by tens of cm⁻¹, and can hide a weak instability. A mode can be low because its atoms are heavy, so these shares needn't show which atom is held most loosely.", "At 600 K its phonons are strongly damped. Heat then also shifts their frequencies, which is left out, and can change the value by a third or more. The widths and the four-phonon share may be too high, and the conductivity too low, since the crystal has stiff bonds, with phonons up to 2283 cm⁻¹, and where such bonds swing, as in a molecular ion, this method can overstate four-phonon scattering.", "A separate calculation of its harmonic spectrum, by frozen waves, found no imaginary mode at its own wavevectors."]}, "run_times": {"this_property": ["Drawing of randomly displaced supercells: 3 s on 4 vCPUs (AMD EPYC).", "r²SCAN single point, 74 runs: from 8 s (90 atoms, 2 k-points) to 33 s (150 atoms, 6 k-points) on 16 vCPUs (AMD EPYC), summing to 19 min.", "r²SCAN DFPT permittivity and Born charges with their ground state (30 atoms, 24 k-points, further k-points of its own for the field's response): 5 s on one H100 GPU.", "phono3py and FourPhonon, phonon Boltzmann transport with three-phonon scattering and randomly sampled four-phonon processes, after a fit of force constants to given forces (30 atoms, 175 three-phonon q-points): 12 min on 16 vCPUs (AMD EPYC).", "Together these used 8.2 vCPU-hours and 5 s of an H100."]}}